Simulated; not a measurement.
{"formula": "Cu3Fe4V6O24", "space_group": "P1", "property": "surface energy and band edges", "of": {"face": "(0 1 -1)", "terminations": ["O (out of 3 O), with Cu at 0.67 Å, 2 O (out of 3 O) at 1.31 Å and V at 1.69 Å beneath it as cut", "O (out of 3 O), with 2 O (out of 3 O) at 1.31 Å and V at 1.67 Å beneath it as cut"]}, "method": {"name": "r²SCAN+U (U = 2.5 eV on Fe and 1 eV on V) on a slab, with HSE06 for the band edges that are marked so", "program": "dft"}, "notes": ["The cut isn't flat, but goes round some atoms.", "The cut breaks 6.1 Fe–O (1.87 to 2.02 Å) and 3.0 Cu–O (1.90 to 2.04 Å) bonds per nm², for the two new faces together.", "The slab's two sides differ, so its energy and stress are their means, and any pair of numbers is in the order of the terminations.", "With a U, the d or f electrons at a face may have several states, and no other was sought.", "The slab is bare and stoichiometric. A learned potential (PET-OMat) chose its cut and starting positions, from which r²SCAN+U relaxed it, with its middle held.", "The remaining notes are on the crystal's structure and ground state.", "r²SCAN+U can choose the wrong magnetic order, or give one to a crystal that really has none."], "caution": "Some of these results are doubtful; see the notes after them.", "structure": {"cell": {"a": 6.576, "b": 8.023, "c": 9.761, "alpha": 106.26, "beta": 103.54, "gamma": 102.26}, "sites": [["Cu", "1a", 0, 0, 0], ["Cu", "1a", 0.272, 0.7817, 0.2792], ["Cu", "1a", 0.7189, 0.2016, 0.7041], ["Fe", "1a", 0.048, 0.7075, 0.5144], ["Fe", "1a", 0.3857, 0.4454, 0.1114], ["Fe", "1a", 0.6251, 0.5515, 0.8929], ["Fe", "1a", 0.9627, 0.2984, 0.4951], ["V", "1a", 0.114, 0.6066, 0.8424], ["V", "1a", 0.2241, 0.156, 0.7733], ["V", "1a", 0.4193, 0.2362, 0.3856], ["V", "1a", 0.5957, 0.7736, 0.6282], ["V", "1a", 0.7835, 0.8464, 0.2328], ["V", "1a", 0.8958, 0.3962, 0.1679], ["O", "1a", 0.0066, 0.2111, 0.671], ["O", "1a", 0.0801, 0.5614, 0.6517], ["O", "1a", 0.1338, 0.5212, 0.1556], ["O", "1a", 0.1364, 0.8225, 0.9278], ["O", "1a", 0.1861, 0.9394, 0.6891], ["O", "1a", 0.211, 0.1916, 0.9577], ["O", "1a", 0.242, 0.2882, 0.478], ["O", "1a", 0.3189, 0.0168, 0.2723], ["O", "1a", 0.3354, 0.537, 0.9272], ["O", "1a", 0.3476, 0.742, 0.4977], ["O", "1a", 0.4475, 0.3633, 0.2733], ["O", "1a", 0.4787, 0.2689, 0.7698], ["O", "1a", 0.5281, 0.7287, 0.2298], ["O", "1a", 0.568, 0.6356, 0.7322], ["O", "1a", 0.6685, 0.2757, 0.5219], ["O", "1a", 0.6743, 0.4592, 0.0767], ["O", "1a", 0.7062, 0.9897, 0.7546], ["O", "1a", 0.7697, 0.7263, 0.5302], ["O", "1a", 0.7961, 0.8114, 0.0486], ["O", "1a", 0.8229, 0.0627, 0.3232], ["O", "1a", 0.8771, 0.1816, 0.0857], ["O", "1a", 0.8824, 0.4814, 0.8576], ["O", "1a", 0.9266, 0.4431, 0.3578], ["O", "1a", 0.9977, 0.7821, 0.3294]], "relaxed_in": "r²SCAN+U (U = 2.5 eV on Fe and 1 eV on V)", "starting_structure": "a measured one from the Crystallography Open Database", "slab": {"atoms": 111, "thickness_A": 20.9, "surface_cell": {"a": 6.58, "b": 10.32, "gamma": 104.5}}}, "values": {"mean_surface_energy_J_per_m2": null, "ionisation_energy_eV": null, "electron_affinity_eV": null}, "ground_state": {"method": "r²SCAN+U", "program": "dft", "energy_above_hull_meV_per_atom": 0, "magnetic_order": "ferrimagnetic", "kind_of_order_is_decided_in_this_method": false}, "notes_on_the_results": {"notes": ["The slab, or the cell that it's set against, may not have kept the crystal's state of spins and orbitals, since the slab has under a quarter of that cell's gap. So its figures are unreliable, and none is given as a value.", "The remaining notes are on the crystal's structure and ground state.", "The crystal's relaxation began in space group P-1 with 37 atoms in the primitive cell, and didn't keep that symmetry.", "The magnetic order is undecided, since the lowest states are too close to rank with confidence.", "The gap depends on the order: in r²SCAN+U and on the same k-points, another state, with opposed spins and no net moment, has a gap that is 0.15 eV narrower.", "The crystal has moments on Cu, which has no U, and in our tests on such compounds the gap in r²SCAN+U was typically a third of HSE06's."], "on_the_method": {"known_error": "None applies, since it gives no value."}}, "run_times": {"this_property": ["The learned potential PET-OMat, first guess at the structure, which DFT may not use (37 atoms): 19 s on 4 vCPUs (Intel Xeon).", "The learned potential PET-OMat, screening and relaxations of candidate slabs, 8 runs: from 9 s (at most 96 atoms) to 13 min (at most 200 atoms, 9 faces) on 16 vCPUs (AMD EPYC), summing to 37 min.", "r²SCAN+U single point, 22 runs (spin-polarised): from 46 s (37 atoms, 32 k-points) to 16 min (185 atoms, 8 k-points, cell with vacuum) on 16 vCPUs (AMD EPYC), summing to 2.0 h.", "r²SCAN+U single point, 4 runs (spin-polarised, cell with vacuum): from 9.0 min (111 atoms, 63 k-points) to 56 min (222 atoms, 27 k-points) on 32 vCPUs, summing to 1.7 h.", "r²SCAN+U relaxation in a fixed cell, 4 runs (spin-polarised, cell with vacuum): from 2.4 min (74 atoms, 6 k-points, 5 steps) to 4.5 min (74 atoms, 24 k-points, 3 steps) on 16 vCPUs (AMD EPYC), summing to 14 min.", "r²SCAN+U relaxation in a fixed cell (111 atoms, 24 k-points, spin-polarised, cell with vacuum, 10 steps): 15 min on 32 vCPUs (AMD EPYC).", "r²SCAN+U single point with band energies, 2 runs (spin-polarised): 33 s (37 atoms, 20 k-points, bands at 1 k-point) and 7.3 min (111 atoms, 15 k-points, bands at 17 k-points, cell with vacuum) on 16 vCPUs (AMD EPYC).", "r²SCAN+U single point with band energies (111 atoms, 54 k-points, bands at 17 k-points, spin-polarised, cell with vacuum): 14 min on 32 vCPUs (AMD EPYC).", "HSE06 single point with band energies (37 atoms, 20 k-points, bands at 2 k-points, spin-polarised): 1.8 min on 32 vCPUs (AMD EPYC).", "HSE06 single point (74 atoms, 6 k-points, spin-polarised, cell with vacuum): 8.0 min on 16 vCPUs (AMD EPYC).", "HSE06 single point (74 atoms, 8 k-points, spin-polarised, cell with vacuum): 9.1 min on 32 vCPUs (AMD EPYC).", "Together these used 126 vCPU-hours.", "These runs were for 7 cuts of its faces together."]}}